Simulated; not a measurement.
{"title": "SiH₂(g) + H* → SiH₃*, at a surface Si atom on H-covered 4H-SiC(11-20)", "sort": "insertion in a surface bond", "process": "epitaxy on 4H-SiC from the vapour, or its doping, pretreatment or contamination", "equation": "SiH₂(g) + H* → SiH₃*", "surface": "H-covered 4H-SiC(11-20): the unreconstructed a-plane. Each dangling bond bears H. The site is a surface Si atom. In the equation, * marks a group on the surface.", "molecules": ["silylene"], "series": [{"series": "insertion in a surface bond, as the face changes (reaction: SiH₂(g) + H* → SiH₃*; crystal: 4H-SiC; cover of the other sites: H)", "what_changes": "the face", "here": "(11-20), at a surface Si atom"}, {"series": "insertion in a surface bond, as the reaction changes (crystal: 4H-SiC; face: (11-20); cover of the other sites: H; at a surface Si atom)", "what_changes": "the reaction", "here": "SiH₂(g) + H* → SiH₃*"}], "method": {"slab": "The slab has 5 atomic layers, and was built at the bulk's r²SCAN+rVV10 lattice constants. Its lowest layer is held, as is the underside's ending of H. The top's reconstruction and cover were chosen, and weren't tested against others. For this record DFT relaxed all but the 32 held atoms of the slab's 112 (Si₄₀C₄₀H₃₂), in a periodic cell of 10.65 by 10.07 Å at 90° (1.07 nm²) that is 22.5 Å high.", "dft": "Plane-wave PAW DFT in our DFT code, with a cutoff of 510 eV (around which the plane waves fade out), a 2×2 mesh of k-points shifted from Γ by 0.5 and 0.5 of a step, Gaussian smearing of 0.02 eV and a dipole correction. Each gas is one molecule in a box, at the same cutoff. Structures were converged on r²SCAN+rVV10's own forces, to 0.03 eV/Å unless a doubt says otherwise, by our optimiser, in which a learned potential only chooses the next point. Each energy is then a single point with a search for lower electronic states, magnetic ones included. The values in HSE06-D3(BJ), rev-vdW-DF2, RPBE and ωB97M-V are such single points on r²SCAN+rVV10's structures, and not those methods' own minima or saddles. RPBE has no dispersion term, so can put a state that dispersion binds, as it does a large adsorbed molecule, far too high. The values on a finer k-mesh are single points on the same structures. VASP 6.6.1 repeated r²SCAN+rVV10's single points, with its own PAW datasets and a cutoff of 600 eV.", "search": "Paths were searched with the potential PET-MAD (PET-MAD-S 1.6, learned from r²SCAN without spin), with D3(BJ) added. From 1 choice of reacting atoms it relaxed 106 poses with the bonds half made, tried to climb from 12 of them to saddles, and drove the bonds from 10 other starts, and found 20 paths, repeats included. 3 of the lowest paths were then tried in DFT. The record gives one that runs downhill from the gas if there is one, and otherwise the lowest, preferring those without side reactions. Each saddle has a negative curvature in DFT, and was followed down on both sides. A lower path, or another reaction altogether, may exist. Any barrier between the gas and the path's start wasn't searched for in DFT.", "clusters": "A value “on a cluster” is the slab's in ωB97M-V, plus the named method's less ωB97M-V's on C3H12Si2, which is cut from each structure around the reacting atoms, with H on its 7 cut bonds. A gas is its own cluster. Those runs are our DFT code's, all-electron and scalar-relativistic, with the functionals in x2c-TZVPPall with added diffuse functions, and with no counterpoise correction. CCSD(T) is on restricted Hartree–Fock orbitals, with a frozen core and frozen natural orbitals, in x2c-TZVPPall, and MP2 adds the step to x2c-QZVPPall with diffuse functions, without extrapolating. Whatever the cluster leaves out, such as most of a molecule's binding by dispersion, stays the hybrid's. As a test of the cut, the change from r²SCAN+rVV10 to ωB97M-V in the reaction energy differs by 0.08 eV between cluster and slab, or 3% of that value.", "zero_point_terms": "They are harmonic, from the vibrations of 10 atoms at and around the reacting bonds, with all the others held. Each is for r²SCAN+rVV10's own states, and needn't suit a method whose value is between others.", "warnings": "The optimiser's points go through the program's interface for dynamics, which can warn of a trajectory's energy whenever the search jumps to an unrelated structure. A real change of electronic state at a given structure shows against its single point, and is then listed as a doubt."}, "known_errors": ["This sort of step hasn't been checked against measurements. Where 17 of our saddles' energies from the gas were set against experiments, mostly for small molecules on silicon and metals, r²SCAN+rVV10 was off by 0.38 eV on average (70% of their mean size), and too low in 16. On the same structures the error was 0.30 eV (55%) in rev-vdW-DF2, 0.28 eV (51%) in RPBE.", "In 94 random steps of this kind, a second search with two to four times the tries found a path more than 0.1 eV lower, or one with no barrier, in 6, where barriers averaged 1.0 eV. Six slower ones hadn't ended, and neither search can find a mechanism that wasn't among its routes.", "On our structures, mostly of non-metals, VASP's single points repeated 133 of r²SCAN+rVV10's barriers to 0.008 eV on average (1% of their mean size), and 159 reaction energies to 0.012 eV (1%). A finer k-mesh moved such values by under 0.01 eV on average (under 1%), and by 0.17 eV at most.", "Energies are electronic ones, extrapolated to no smearing, with no zero-point, thermal or entropy terms and no spin–orbit coupling. They hold for this slab and coverage, and the slab's size wasn't varied for this case."], "doubts": ["Some of these results are doubtful; see the notes after them."], "reacting_bonds": {"site_and_mechanism": "the Si atom enters the Si–H bond", "bonds_to_form": ["Si113–Si9", "Si113–H111"], "bonds_to_break": ["Si9–H111"]}, "outcome": "One saddle was found on the path.", "values": [{"quantity": "barrier", "definition": "The energy of the saddle less that of the path's start.", "eV": {"r²SCAN+rVV10": 0.05, "CCSD(T) on a cluster": 0.14, "HSE06-D3(BJ)": 0.09, "rev-vdW-DF2": 0.09, "RPBE": 0.11, "ωB97M-V": 0.17, "r²SCAN+rVV10 on a finer k-mesh": 0.05, "r²SCAN+rVV10 in VASP": 0.05}, "agreement": "The slab's 4 methods with dispersion span 0.12 eV.", "zero_point_term_to_add_eV": {"r²SCAN+rVV10": -0.02}}, {"quantity": "saddle's energy from the gas", "definition": "The energy of the saddle less that of the reactants apart. It's negative where the saddle lies below the gas's level.", "eV": {"r²SCAN+rVV10": -1.02, "CCSD(T) on a cluster": -0.66, "HSE06-D3(BJ)": -1.08, "rev-vdW-DF2": -0.87, "RPBE": -0.4, "ωB97M-V": -0.68, "r²SCAN+rVV10 on a finer k-mesh": -1.02, "r²SCAN+rVV10 in VASP": -1.04}, "agreement": "The slab's 4 methods with dispersion agree on the sign, and span 0.40 eV, or 39% of r²SCAN+rVV10's value. RPBE, without dispersion, has the same sign as r²SCAN+rVV10.", "zero_point_term_to_add_eV": {"r²SCAN+rVV10": 0.08}}, {"quantity": "reverse barrier", "definition": "The energy of the saddle less that of the path's end.", "eV": {"r²SCAN+rVV10": 1.62, "CCSD(T) on a cluster": 1.75, "HSE06-D3(BJ)": 1.66, "rev-vdW-DF2": 1.55, "RPBE": 1.6, "ωB97M-V": 1.68, "r²SCAN+rVV10 on a finer k-mesh": 1.62, "r²SCAN+rVV10 in VASP": 1.63}, "agreement": "The slab's 4 methods with dispersion span 0.13 eV, or 8% of r²SCAN+rVV10's value.", "zero_point_term_to_add_eV": {"r²SCAN+rVV10": -0.06}}, {"quantity": "adsorption energy", "definition": "The energy of the path's start less that of the reactants apart. It's negative where the gas binds. In that state Si9–Si113 formed already, though none of the step's bonds has parted. Only places near the reacting sites were searched.", "eV": {"r²SCAN+rVV10": -1.06, "CCSD(T) on a cluster": -0.8, "HSE06-D3(BJ)": -1.16, "rev-vdW-DF2": -0.95, "RPBE": -0.51, "ωB97M-V": -0.86, "r²SCAN+rVV10 on a finer k-mesh": -1.06, "r²SCAN+rVV10 in VASP": -1.09}, "agreement": "The slab's 4 methods with dispersion agree on the sign, and span 0.30 eV, or 28% of r²SCAN+rVV10's value. RPBE, without dispersion, has the same sign as r²SCAN+rVV10.", "zero_point_term_to_add_eV": {"r²SCAN+rVV10": 0.1}}, {"quantity": "reaction energy", "definition": "The energy of the path's end less that of the reactants apart. It's negative where the step releases energy. The product is the minimum in which this path ends, and may not be the lowest.", "eV": {"r²SCAN+rVV10": -2.64, "CCSD(T) on a cluster": -2.41, "HSE06-D3(BJ)": -2.73, "rev-vdW-DF2": -2.42, "RPBE": -2.0, "ωB97M-V": -2.36, "r²SCAN+rVV10 on a finer k-mesh": -2.64, "r²SCAN+rVV10 in VASP": -2.67}, "agreement": "The slab's 4 methods with dispersion agree on the sign, and span 0.37 eV, or 14% of r²SCAN+rVV10's value. RPBE, without dispersion, has the same sign as r²SCAN+rVV10.", "zero_point_term_to_add_eV": {"r²SCAN+rVV10": 0.14}}], "rate_constants": {"about": "log₁₀ of rates in s⁻¹ over one saddle at one site, by harmonic transition-state theory. Each takes its method's energies, and r²SCAN+rVV10's quantum vibrations of the atoms that the zero-point terms cover, with those under 50 cm⁻¹ raised to that. The spread is that of the methods with dispersion. It isn't the whole error, since tunnelling, other paths, anharmonic motion and the other atoms' entropy are left out. None is given where a barrier is too low for the theory, or from a molecule that the method binds by under 3kT. They haven't been checked against measurements, and aren't rates of growth or etching.", "tables": [{"of": "From the gas over the saddle. It's for a free site and an ideal gas at 1 Torr, and holds while adsorbed molecules mostly desorb again. None is given where they would mostly fill the site.", "rates": [{"celsius": 1100, "log10_per_second": {"r²SCAN+rVV10": null, "CCSD(T) on a cluster": 4.6, "HSE06-D3(BJ)": null, "rev-vdW-DF2": null, "RPBE": 3.6, "ωB97M-V": 4.7}}, {"celsius": 1350, "log10_per_second": {"r²SCAN+rVV10": null, "CCSD(T) on a cluster": 4.4, "HSE06-D3(BJ)": null, "rev-vdW-DF2": null, "RPBE": 3.5, "ωB97M-V": 4.4}}, {"celsius": 1600, "log10_per_second": {"r²SCAN+rVV10": null, "CCSD(T) on a cluster": 4.2, "HSE06-D3(BJ)": null, "rev-vdW-DF2": null, "RPBE": 3.5, "ωB97M-V": 4.3}}]}, {"of": "From the path's start over the saddle. The molecule can desorb instead, so this doesn't rank gases by how readily they react.", "rates": [{"celsius": 1100, "log10_per_second": {"r²SCAN+rVV10": null, "CCSD(T) on a cluster": 12.2, "HSE06-D3(BJ)": 12.5, "rev-vdW-DF2": 12.5, "RPBE": 12.4, "ωB97M-V": 12.1}}, {"celsius": 1350, "log10_per_second": {"r²SCAN+rVV10": null, "CCSD(T) on a cluster": 12.3, "HSE06-D3(BJ)": 12.5, "rev-vdW-DF2": 12.5, "RPBE": null, "ωB97M-V": 12.2}}, {"celsius": 1600, "log10_per_second": {"r²SCAN+rVV10": null, "CCSD(T) on a cluster": 12.4, "HSE06-D3(BJ)": 12.5, "rev-vdW-DF2": 12.5, "RPBE": null, "ωB97M-V": 12.3}}]}, {"of": "Backwards from the path's end over the saddle.", "rates": [{"celsius": 1100, "log10_per_second": {"r²SCAN+rVV10": 7.3, "CCSD(T) on a cluster": 6.8, "HSE06-D3(BJ)": 7.2, "rev-vdW-DF2": 7.6, "RPBE": 7.4, "ωB97M-V": 7.1}, "spread_in_decades": 0.8}, {"celsius": 1350, "log10_per_second": {"r²SCAN+rVV10": 8.2, "CCSD(T) on a cluster": 7.8, "HSE06-D3(BJ)": 8.1, "rev-vdW-DF2": 8.4, "RPBE": 8.3, "ωB97M-V": 8.0}, "spread_in_decades": 0.6}, {"celsius": 1600, "log10_per_second": {"r²SCAN+rVV10": 8.9, "CCSD(T) on a cluster": 8.5, "HSE06-D3(BJ)": 8.8, "rev-vdW-DF2": 9.1, "RPBE": 8.9, "ωB97M-V": 8.7}, "spread_in_decades": 0.6}]}]}, "states": {"about": "All of these are r²SCAN+rVV10's, unless a key names another method. An atom's number is its place in the cell, and a bonded neighbour is any atom within about 1.3 times the sum of the covalent radii, which at a saddle can be a mere contact. Energies count from the surface before the step, with any arriving gas far away. An imaginary wavenumber is from DFT's curvature along a direction that the optimiser's model gave, so its size is a lower limit. Stiff vibrations are the harmonic ones above 1300 cm⁻¹, of the atoms around the reacting bonds alone. A slab's gap and edges are those of the whole thin slab at its k-points, surface states and underside included, so they aren't the material's own. Those points omit Γ, so they can overstate even the slab's gap, and serve only to compare states. Where a molecule has no bound empty level, its LUMO is a state of its box. The dipole is the whole cell's, and is positive where its positive end is on top.", "in_order": [{"state": "the surface before the step", "is": "a minimum", "lengths_Å": {"Si9–H111": 1.49}, "stiff_vibrations_per_cm": [2159, 3021, 3039], "bonded_neighbours_Å": {"Si9": "H111 1.49, C8 1.87, C11 1.87, C23 1.88", "H111": "Si9 1.49"}, "bader_charges_e": {"Si9": 2.88, "H111": -0.71}, "gap_eV": {"r²SCAN+rVV10": 3.95, "HSE06-D3(BJ)": 4.53}, "band_edges_from_the_vacuum_eV": {"r²SCAN+rVV10": {"highest_filled": -5.6, "lowest_empty": -1.65}, "HSE06-D3(BJ)": {"highest_filled": -5.99, "lowest_empty": -1.46}}, "dipole_e_Å": 0.0}, {"state": "the arriving gas", "is": "a molecule of SiH₂", "stiff_vibrations_per_cm": [2040, 2044], "bonded_neighbours_Å": {"Si113": "H115 1.52, H114 1.52"}, "bader_charges_e": {"Si113": 1.38}, "homo_lumo_gap_eV": {"r²SCAN+rVV10": 2.58, "HSE06-D3(BJ)": 3.01}}, {"state": "the path's start", "is": "a minimum", "energy_eV": -1.06, "lengths_Å": {"Si113–Si9": 2.63, "Si113–H111": 1.68, "Si9–H111": 1.61}, "stiff_vibrations_per_cm": [1414, 1644, 2055, 2065, 3037, 3043], "bonded_neighbours_Å": {"Si9": "H111 1.61, C8 1.85, C11 1.86, C23 1.89, Si113 2.63", "H111": "Si9 1.61, Si113 1.68", "Si113": "H114 1.51, H115 1.52, H111 1.68, Si9 2.63"}, "bader_charges_e": {"Si9": 2.83, "H111": -0.8, "Si113": 1.43, "sum over the atoms from the gas": 0.08}, "gap_eV": {"r²SCAN+rVV10": 3.46, "HSE06-D3(BJ)": 4.06}, "dipole_e_Å": -0.24}, {"state": "the saddle", "is": "a saddle", "energy_eV": -1.02, "lengths_Å": {"Si113–Si9": 2.4, "Si113–H111": 1.6, "Si9–H111": 1.82}, "angles_deg": {"H111–Si9–Si113": 42, "Si9–H111–Si113": 89}, "imaginary_wavenumber_per_cm": 312, "stiff_vibrations_per_cm": [1824, 2137, 2158, 3039, 3041], "bonded_neighbours_Å": {"Si9": "H111 1.82, C8 1.86, C11 1.86, C23 1.91, Si113 2.40", "H111": "Si113 1.60, Si9 1.82", "Si113": "H114 1.50, H115 1.50, H111 1.60, Si9 2.40"}, "bader_charges_e": {"Si9": 2.68, "H111": -0.78, "Si113": 1.52, "sum over the atoms from the gas": 0.21}, "gap_eV": {"r²SCAN+rVV10": 3.56, "HSE06-D3(BJ)": 4.13}, "dipole_e_Å": -0.13}, {"state": "the path's end", "is": "a minimum", "energy_eV": -2.64, "lengths_Å": {"Si113–Si9": 2.36, "Si113–H111": 1.49, "Si9–H111": 3.23}, "stiff_vibrations_per_cm": [2178, 2200, 2205, 3021, 3027], "bonded_neighbours_Å": {"Si9": "C8 1.87, C11 1.88, C23 1.89, Si113 2.36", "H111": "Si113 1.49", "Si113": "H115 1.49, H111 1.49, H114 1.49, Si9 2.36"}, "bader_charges_e": {"Si9": 2.27, "H111": -0.69, "Si113": 1.93, "sum over the atoms from the gas": 0.56}, "gap_eV": {"r²SCAN+rVV10": 3.92, "HSE06-D3(BJ)": 4.52}, "dipole_e_Å": -0.08}]}, "structures": {"about": "Positions in Å of the reacting groups and the atoms that hold them, with the vacuum along +z. The slab is periodic in its plane, so two bonded atoms may be printed a cell apart. The minima and saddles are r²SCAN+rVV10's.", "the path's start": "C8 6.20 4.38 13.31; Si9 4.49 5.08 13.34; C11 4.45 6.93 13.32; C23 3.56 4.41 11.84; H111 3.48 4.46 14.43; Si113 4.12 4.85 15.93; H114 2.75 5.48 16.08; H115 3.69 3.42 16.19", "the saddle": "C8 6.22 4.38 13.29; Si9 4.50 5.08 13.39; C11 4.45 6.94 13.32; C23 3.56 4.41 11.87; H111 3.09 4.59 14.42; Si113 3.99 4.79 15.72; H114 2.98 5.79 16.18; H115 3.51 3.46 16.20", "the path's end": "C8 6.20 4.39 13.31; Si9 4.45 5.05 13.38; C11 4.46 6.93 13.32; C23 3.55 4.40 11.84; H111 2.65 5.54 16.01; Si113 3.76 4.64 15.60; H114 4.96 5.02 16.39; H115 3.37 3.26 16.00"}, "notes_on_the_results": {"doubts": ["The single point of the arriving gas has a force of 0.24 eV/Å, where the run that made its structure had 0.01."]}, "run_times": ["relaxations with the learned potential PET-MAD and D3(BJ) (112 atoms): 26 s on 8 vCPUs (AMD EPYC).", "search for the step's paths with the learned potential PET-MAD and D3(BJ) (115 atoms): 999 s on 16 vCPUs (AMD EPYC).", "r²SCAN+rVV10 relaxation in our DFT code, with the learned potential PET-MAD choosing the steps, 4 runs (112 to 115 atoms): 56 to 92 s each on 16 vCPUs (AMD EPYC, AMD EPYC 9755).", "r²SCAN+rVV10 single point in our DFT code, with a search for lower electronic states, 8 runs (112 to 115 atoms): 52 to 131 s each on 16 vCPUs (AMD EPYC, AMD EPYC 9755, Intel Xeon 6975P-C).", "r²SCAN+rVV10 relaxation of a molecule in our DFT code, with the learned potential PET-MAD choosing the steps (3 atoms): 16 s on 8 vCPUs (AMD EPYC).", "r²SCAN+rVV10 single point of a molecule in our DFT code, with a search for lower electronic states, 2 runs (3 atoms): 55 to 127 s each on 8 vCPUs (AMD EPYC, AMD EPYC 9755).", "r²SCAN+rVV10 search for saddles and their ends in our DFT code, with the learned potential PET-MAD choosing the steps (115 atoms): 953 s on 16 vCPUs (AMD EPYC 9755).", "rev-vdW-DF2 single point of a molecule in our DFT code, with a search for lower electronic states (3 atoms): 14 s on 8 vCPUs (AMD EPYC).", "RPBE single point of a molecule in our DFT code, with a search for lower electronic states (3 atoms): 8 s on 8 vCPUs (AMD EPYC).", "HSE06-D3(BJ) single point of a molecule in our DFT code, with a search for lower electronic states (3 atoms): 20 s on 8 vCPUs (AMD EPYC).", "ωB97M-V single point of a molecule in our DFT code, with a search for lower electronic states (3 atoms): 45 s on 8 vCPUs (AMD EPYC).", "rev-vdW-DF2 single point in our DFT code, with a search for lower electronic states (112 atoms): 41 s on 16 vCPUs (AMD EPYC).", "RPBE single point in our DFT code, with a search for lower electronic states (112 atoms): 38 s on 16 vCPUs (Intel Xeon).", "HSE06-D3(BJ) single point in our DFT code, with a search for lower electronic states (112 atoms): 478 s on 16 vCPUs (Intel Xeon).", "ωB97M-V single point in our DFT code, with a search for lower electronic states (112 atoms): 1,329 s on 16 vCPUs (Intel Xeon).", "rev-vdW-DF2 single points on 3 structures in our DFT code, with a search for lower electronic states (115 atoms): 331 s on 16 vCPUs (Intel Xeon).", "RPBE single points on 3 structures in our DFT code, with a search for lower electronic states (115 atoms): 176 s on 16 vCPUs (Intel Xeon).", "HSE06-D3(BJ) single points on 3 structures in our DFT code, with a search for lower electronic states (115 atoms): 700 s on 16 vCPUs (AMD EPYC).", "ωB97M-V single points on 3 structures in our DFT code, with a search for lower electronic states (115 atoms): 5,271 s on 16 vCPUs (AMD EPYC 9755).", "r²SCAN+rVV10 single points on 3 structures in our DFT code, with a search for lower electronic states (115 atoms): 454 s on 16 vCPUs (AMD EPYC).", "r²SCAN+rVV10 force constants by finite differences in our DFT code, 4 runs (112 to 115 atoms): 338 to 475 s each on 16 vCPUs (AMD EPYC, Intel Xeon).", "r²SCAN+rVV10 force constants by finite differences in our DFT code (3 atoms): 43 s on 8 vCPUs (AMD EPYC).", "single points of a molecule or a capped cluster in HSE06-D3(BJ), ωB97M-V, r²SCAN+rVV10, in a triple-zeta basis, in our DFT code, 5 runs (3 to 17 atoms): 4 to 87 s each on 8 vCPUs (AMD EPYC, Intel Xeon).", "CCSD(T) of a molecule or a capped cluster in a triple-zeta basis, with MP2 in a quadruple-zeta one, in our DFT code, 5 runs (3 to 17 atoms): 5 to 263 s each on 8 vCPUs (AMD EPYC, Intel Xeon)."]}